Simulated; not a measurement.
{"formula": "C5H4Br2S4", "space_group": "P2_1/c", "property": "Bader charges", "method": {"name": "r²SCAN+rVV10, with Bader's analysis of the density", "program": "our DFT code", "known_error": "In our tests on over 100 crystals, our DFT code's and VASP's mean charges of an element differed by 0.01 e in the median, and by about 0.3 e at most, in perchlorates, where our DFT code's match a calculation with all the electrons."}, "notes": ["Sites are numbered by element in the order of the structure's list, and are given only where an element's atoms differ by 0.05 e or more.", "A Bader charge is not an oxidation state: in a salt it's usually smaller, and in an alloy it also counts how the atoms share the space.", "Our own script averages the atoms' charges, and gives any maximum of the density on a bond between two like atoms of a non-metal or metalloid to those atoms.", "The remaining notes are on the crystal's structure and ground state.", "In a crystal of molecules, the gap in r²SCAN+rVV10 was typically 35 to 45% narrower than by G₀W₀ in our tests."], "values": {"mean_charges_e": {"C": -0.26, "H": 0.08, "S": 0.27, "Br": -0.06}, "charges_of_unlike_sites_e": {"C1": -0.08, "C2": -0.26, "C3": -0.24, "C4": -0.03, "C5": -0.68, "S1": 0.16, "S2": 0.37, "S3": 0.18, "S4": 0.38, "Br1": 0.04, "Br2": -0.17}, "mean_basin_volumes_Å3": {"C": 9.9, "H": 6.1, "S": 25.3, "Br": 35.2}}, "structure": {"cell": {"a": 4.686, "b": 19.839, "c": 10.661, "beta": 96.66}, "sites": [["C", "4e", 0.0238, 0.0599, 0.1462], ["C", "4e", 0.0324, 0.1125, 0.3863], ["C", "4e", 0.0672, 0.1792, 0.4121], ["C", "4e", 0.1219, 0.1249, 0.0931], ["C", "4e", 0.4381, 0.1204, 0.578], ["H", "4e", 0.0572, 0.6558, 0.4478], ["H", "4e", 0.1151, 0.5314, 0.4239], ["H", "4e", 0.2012, 0.0276, 0.185], ["H", "4e", 0.2653, 0.1535, 0.161], ["S", "4e", 0.2095, 0.5763, 0.2312], ["S", "4e", 0.2526, 0.0596, 0.4862], ["S", "4e", 0.3004, 0.6048, 0.8078], ["S", "4e", 0.3195, 0.2012, 0.5367], ["Br", "4e", 0.1214, 0.7509, 0.1786], ["Br", "4e", 0.3491, 0.1057, 0.9522]], "relaxed_in": "r²SCAN+rVV10", "starting_structure": "a measured one from the Crystallography Open Database"}, "ground_state": {"method": "r²SCAN+rVV10", "program": "our DFT code", "energy_above_hull_meV_per_atom": 208, "magnetic_order": "none"}, "notes_on_the_results": {"notes": ["The remaining notes are on the crystal's structure and ground state.", "Its volume ends 6% smaller than in the measured structure from which it began. The calculation leaves out thermal and zero-point expansion."]}, "run_times": {"this_property": ["Our DFT code, r²SCAN+rVV10 single point with Bader charges (60 atoms, 48 k-points): 40 s on 16 vCPUs (Intel Xeon)."]}}